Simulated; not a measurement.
{"material": "amorphous SiO₂/largely crystalline HfO₂ with an oxide layer of 50% Ga and 50% Zr", "family": "dipole layers between amorphous silica and largely crystalline hafnia", "design": {"dopant": "Zr", "codopant": "Ga", "share": 50}, "added_cations_1e14_per_cm2": {"Ga": 3.63, "Zr": 3.63}, "method": "Learned potentials made this structure. NEP89 quenched the two films, and PET-MAD relaxed them, and then, with every mass set to 25 u, melted the middle of the stack at 5000 K, held it at 3200 K for 4.5 ps, cooled it to 1400 K in 9 ps and then to 100 K, and relaxed it. r²SCAN at 500 eV (PAW, Γ point, dipole correction) then relaxed it for up to 12 steps, towards 0.12 eV/Å. Atoms tagged 0 stayed where the potentials put them, and those tagged 2 moved as one body. The undoped stacks' and crystalline oxides' values were calculated beforehand in the DFT code, with the same PAW files. A threshold shift is the vacuum step of a blank, which is the same stack with a layer of HfO₂, less this stack's.", "check_against_measurements": "This method missed its check: for six elements, differences between mean shifts were 0.32 V off, where 0.25 was allowed and predicting no change gives 0.44. That supports a large change's direction, and not its size. The other quantities are unchecked. No measured shift was compared for Ga. No measured shift was compared for Zr.", "limits": "There is no silicon channel, gate metal or fixed charge, and the layer was put at the interface by hand. The potentials have no explicit long-range electrostatics. PET-MAD's energies favour large dipoles more than r²SCAN's do, so it probably exaggerates differences between layers. The slab's free faces can set its gap. The melt's height is fixed by an assumed volume for each oxide, which the added thickness mostly repeats.", "note": "This is one small glass. Its step scatters from glass to glass by 0.6 to 1.2 V, depending on the layer, so only the mean of many is a prediction. A state's shares are as the DFT code divides it among the atoms, and another division would give other shares.", "zero_of_the_shifts": "The blank only adds HfO₂ to HfO₂, which should shift nothing, yet its vacuum step lies 0.26 ± 0.05 V from that of the stack with no layer, for an unknown cause. So the zero of these shifts is unsure by about that much, and those from the blank were mostly more negative than the measured ones.", "threshold_shift_of_all_cells_V": {"mean": 0.006, "standard_error": 0.062, "cells": 125, "mean_from_the_stack_with_no_layer": 0.278}, "left_out_of_the_mean_because": "the gap was under 0.2 eV", "r2SCAN": {"vacuum_step_hafnia_less_silica_eV": -3.454, "slab_gap_eV": 0.032, "highest_filled_state_shares": {"Si": 0.05, "O": 0.95, "Hf": 0.0, "Ga": 0.0, "Zr": 0.0}, "lowest_empty_state_shares": {"Si": 0.01, "O": 0.44, "Hf": 0.11, "Ga": 0.2, "Zr": 0.25}, "threshold_shift_V": 2.058, "largest_force_left_eV_per_angstrom": 0.109, "dopants": {"Ga": {"effective_coordination_number": 3.86, "oxygen_bond_angstrom": 1.854, "share_of_its_oxygens_on_Si": 0.36, "share_of_its_oxygens_on_Hf": 0.43}, "Zr": {"effective_coordination_number": 5.52, "oxygen_bond_angstrom": 2.083, "share_of_its_oxygens_on_Si": 0.24, "share_of_its_oxygens_on_Hf": 0.67}}, "Si_O_Si_bridges": 43, "oxygens_on_one_Si": 10, "O_O_bonds": 0}, "structure_from_the_learned_potentials": {"cell_angstrom": [10.5, 10.5, 29.0], "elements": "Si O O Si O O O O O O O O O O Si O O O O Si O Si O Si O O O Si O O Si O Si Si O O O O O Si O O Si Si Si Si Si O O O O O O Si Si O O O Si Si Si Si O O O O O O Si Si O O O O Hf O O Hf Hf O O Hf O O O O O Hf Hf O O Hf Hf O O Hf O O O O O Hf O O O Hf Hf Hf O O Hf O O O Hf O O O O O O O O Hf O Hf Hf Hf Hf O O O O O O O O Hf Hf Hf Hf O O O O O O Ga O O Ga O O Zr Ga Ga O Zr O Zr O O O Zr O O", "tags": "1001111100110100100000001010110110011001000101000001100100111100111110012212212222211111122211212111212122211212122211221122112121112212122211111111111111111111111111", "positions_angstrom": [[6.257, 4.883, 12.898], [6.033, 1.217, 6.436], [3.886, 8.082, 8.752], [3.981, 7.151, 13.439], [1.016, 1.31, 12.021], [0.598, 6.664, 12.039], [10.085, 0.285, 10.115], [6.911, 4.841, 11.422], [4.447, 2.524, 8.163], [1.002, 2.716, 5.399], [5.056, 5.941, 13.075], [6.391, 0.881, 12.045], [8.086, 0.843, 8.122], [1.579, 7.835, 9.943], [3.244, 1.565, 8.692], [6.092, 9.52, 7.968], [3.154, 6.667, 14.738], [9.304, 9.105, 8.171], [6.905, 5.936, 6.165], [1.547, 9.244, 6.003], [5.449, 5.414, 8.415], [9.769, 4.477, 8.632], [0.288, 3.91, 7.532], [2.596, 6.413, 6.126], [9.278, 0.122, 12.768], [10.462, 9.365, 5.724], [7.775, 9.844, 10.265], [6.982, 0.121, 7.138], [7.43, 5.143, 14.069], [5.558, 3.61, 15.95], [2.14, 1.703, 6.014], [9.413, 4.96, 11.869], [3.942, 10.053, 13.855], [4.805, 9.402, 8.939], [7.857, 9.764, 6.07], [8.811, 3.611, 9.68], [3.008, 7.494, 12.186], [8.753, 5.523, 7.942], [1.642, 5.239, 5.528], [2.633, 1.343, 11.834], [5.622, 3.816, 6.263], [9.032, 7.354, 6.107], [8.516, 5.862, 6.378], [7.004, 2.016, 13.011], [4.952, 2.414, 6.612], [10.476, 0.093, 11.7], [9.152, 8.893, 6.536], [4.192, 6.049, 6.106], [2.104, 0.169, 5.462], [2.278, 7.878, 5.421], [9.487, 4.816, 5.517], [2.963, 1.75, 10.304], [0.869, 9.252, 11.963], [5.515, 5.344, 6.779], [2.284, 7.912, 8.503], [5.256, 9.519, 10.5], [2.138, 6.531, 7.681], [2.01, 1.713, 7.65], [8.845, 10.306, 9.164], [1.572, 7.88, 11.543], [0.429, 5.246, 11.248], [8.29, 3.989, 11.166], [3.814, 0.082, 8.53], [1.738, 9.137, 7.606], [0.268, 5.271, 9.664], [8.17, 2.696, 12.113], [3.333, 10.479, 12.392], [2.89, 10.008, 15.088], [6.584, 9.898, 11.342], [0.465, 4.179, 5.942], [3.65, 2.209, 5.664], [6.927, 8.885, 12.532], [7.291, 10.063, 23.534], [2.043, 3.052, 23.552], [7.83, 8.313, 19.543], [2.043, 10.056, 23.54], [4.486, 6.549, 23.601], [2.165, 8.107, 19.292], [5.915, 3.052, 22.06], [9.73, 3.056, 23.598], [7.29, 3.059, 23.528], [0.67, 10.057, 22.068], [9.732, 6.559, 23.592], [9.272, 7.77, 13.774], [7.684, 9.612, 15.432], [8.79, 10.202, 19.558], [3.364, 3.199, 19.293], [4.919, 2.992, 17.956], [7.582, 4.7, 19.525], [2.043, 6.559, 23.55], [4.486, 3.047, 23.596], [0.672, 3.058, 22.077], [2.206, 4.989, 19.333], [1.586, 4.269, 11.73], [10.055, 4.806, 21.782], [3.315, 10.153, 17.041], [2.079, 8.304, 21.588], [1.04, 10.036, 19.906], [6.31, 10.001, 19.982], [3.812, 1.795, 16.642], [7.327, 8.306, 21.583], [10.06, 6.371, 17.589], [10.054, 8.308, 21.776], [9.073, 1.211, 17.246], [2.082, 4.809, 21.595], [8.585, 8.307, 23.165], [3.335, 1.299, 23.173], [7.292, 1.149, 19.471], [2.656, 3.91, 15.005], [7.329, 4.814, 21.579], [2.237, 1.514, 19.576], [4.486, 10.049, 23.598], [9.537, 8.328, 17.977], [9.732, 10.057, 23.591], [8.582, 1.307, 23.162], [7.326, 1.307, 21.576], [8.476, 6.598, 16.102], [6.159, 4.799, 18.095], [10.054, 1.31, 21.778], [4.799, 1.3, 21.777], [6.443, 1.461, 17.57], [3.654, 5.097, 17.593], [4.804, 4.803, 21.785], [3.335, 8.299, 23.174], [6.069, 2.903, 19.817], [5.03, 6.746, 18.281], [8.582, 4.806, 23.165], [10.098, 2.978, 18.179], [5.916, 10.053, 22.066], [3.51, 6.586, 19.706], [6.248, 6.604, 19.931], [0.872, 6.564, 19.962], [2.079, 1.312, 21.588], [4.802, 8.3, 21.783], [0.838, 3.19, 19.918], [7.292, 6.558, 23.544], [6.678, 8.251, 17.957], [0.673, 6.557, 22.073], [5.921, 6.553, 22.071], [3.338, 4.8, 23.178], [2.267, 5.598, 16.082], [1.664, 6.826, 17.747], [0.378, 6.245, 15.673], [0.023, 4.141, 14.152], [3.925, 8.414, 17.912], [0.842, 4.536, 17.74], [7.514, 1.777, 14.528], [7.56, 0.908, 16.118], [5.878, 6.645, 16.211], [3.018, 2.431, 13.012], [7.241, 8.012, 16.23], [1.586, 9.399, 17.568], [8.651, 2.914, 19.56], [7.036, 4.994, 16.17], [1.57, 3.616, 13.427], [8.354, 9.278, 13.559], [5.816, 3.278, 13.208], [9.547, 5.915, 14.113], [4.651, 8.585, 13.803], [10.304, 10.206, 18.169], [4.956, 0.74, 14.327], [8.711, 6.332, 19.272], [8.712, 4.419, 17.405], [4.246, 2.561, 14.792], [0.984, 1.481, 17.977], [3.687, 0.474, 18.86]]}, "structure_after_r2SCAN": {"cell_angstrom": [10.5, 10.5, 29.0], "elements": "Si O O Si O O O O O O O O O O Si O O O O Si O Si O Si O O O Si O O Si O Si Si O O O O O Si O O Si Si Si Si Si O O O O O O Si Si O O O Si Si Si Si O O O O O O Si Si O O O O Hf O O Hf Hf O O Hf O O O O O Hf Hf O O Hf Hf O O Hf O O O O O Hf O O O Hf Hf Hf O O Hf O O O Hf O O O O O O O O Hf O Hf Hf Hf Hf O O O O O O O O Hf Hf Hf Hf O O O O O O Ga O O Ga O O Zr Ga Ga O Zr O Zr O O O Zr O O", "tags": "1001111100110100100000001010110110011001000101000001100100111100111110012212212222211111122211212111212122211212122211221122112121112212122211111111111111111111111111", "positions_angstrom": [[6.15, 4.882, 12.707], [6.033, 1.217, 6.436], [3.886, 8.082, 8.752], [3.916, 7.143, 13.306], [0.962, 1.302, 12.031], [0.584, 6.634, 12.034], [10.063, 0.314, 10.101], [6.838, 4.844, 11.253], [4.447, 2.524, 8.163], [1.002, 2.716, 5.399], [4.957, 5.94, 12.888], [6.349, 0.892, 11.963], [8.086, 0.843, 8.122], [1.5, 7.862, 9.905], [3.244, 1.565, 8.692], [6.092, 9.52, 7.968], [3.071, 6.609, 14.569], [9.304, 9.105, 8.171], [6.905, 5.936, 6.165], [1.547, 9.244, 6.003], [5.449, 5.414, 8.415], [9.769, 4.477, 8.632], [0.288, 3.91, 7.532], [2.596, 6.413, 6.126], [9.223, 0.168, 12.75], [10.462, 9.365, 5.724], [7.785, 9.823, 10.266], [6.982, 0.121, 7.138], [7.306, 5.159, 13.879], [5.404, 3.621, 15.786], [2.14, 1.703, 6.014], [9.33, 5.004, 11.793], [3.87, 10.02, 13.724], [4.805, 9.402, 8.939], [7.857, 9.764, 6.07], [8.837, 3.57, 9.643], [2.955, 7.554, 12.081], [8.753, 5.523, 7.942], [1.642, 5.239, 5.528], [2.572, 1.325, 11.766], [5.622, 3.816, 6.263], [9.032, 7.354, 6.107], [8.516, 5.862, 6.378], [6.932, 2.06, 12.89], [4.952, 2.414, 6.612], [10.416, 0.099, 11.68], [9.152, 8.893, 6.536], [4.192, 6.049, 6.106], [2.104, 0.169, 5.462], [2.278, 7.878, 5.421], [9.487, 4.816, 5.517], [2.888, 1.774, 10.268], [0.766, 9.235, 11.956], [5.515, 5.344, 6.779], [2.284, 7.912, 8.503], [5.235, 9.512, 10.494], [2.138, 6.531, 7.681], [2.01, 1.713, 7.65], [8.837, 10.302, 9.15], [1.491, 7.888, 11.494], [0.378, 5.241, 11.212], [8.228, 4.012, 11.065], [3.814, 0.082, 8.53], [1.738, 9.137, 7.606], [0.248, 5.312, 9.64], [8.117, 2.736, 12.032], [3.29, 10.452, 12.261], [2.746, 10.001, 14.887], [6.564, 9.894, 11.302], [0.465, 4.179, 5.942], [3.65, 2.209, 5.664], [6.861, 8.897, 12.51], [7.164, 10.053, 23.294], [1.916, 3.042, 23.312], [7.706, 8.299, 19.303], [1.916, 10.046, 23.299], [4.359, 6.539, 23.36], [2.047, 8.106, 19.042], [5.788, 3.042, 21.82], [9.603, 3.046, 23.358], [7.163, 3.049, 23.288], [0.543, 10.047, 21.828], [9.605, 6.549, 23.351], [9.174, 7.742, 13.634], [7.629, 9.625, 15.31], [8.668, 10.186, 19.339], [3.223, 3.184, 19.091], [4.781, 3.018, 17.768], [7.472, 4.688, 19.289], [1.916, 6.549, 23.31], [4.36, 3.037, 23.355], [0.545, 3.048, 21.837], [2.085, 4.991, 19.109], [1.454, 4.194, 11.708], [9.929, 4.796, 21.542], [3.198, 10.148, 16.83], [1.952, 8.294, 21.348], [0.891, 10.031, 19.679], [6.186, 10.003, 19.745], [3.666, 1.786, 16.498], [7.2, 8.296, 21.343], [9.933, 6.365, 17.377], [9.927, 8.298, 21.536], [8.898, 1.226, 17.109], [1.955, 4.799, 21.355], [8.458, 8.297, 22.925], [3.208, 1.289, 22.933], [7.188, 1.14, 19.23], [2.504, 3.834, 14.915], [7.202, 4.804, 21.339], [2.098, 1.493, 19.333], [4.359, 10.039, 23.358], [9.427, 8.31, 17.793], [9.605, 10.047, 23.351], [8.455, 1.297, 22.922], [7.199, 1.297, 21.336], [8.335, 6.586, 15.932], [6.039, 4.807, 17.894], [9.928, 1.3, 21.538], [4.672, 1.29, 21.536], [6.28, 1.471, 17.379], [3.524, 5.081, 17.403], [4.677, 4.793, 21.545], [3.208, 8.289, 22.934], [5.947, 2.902, 19.606], [4.903, 6.734, 18.054], [8.455, 4.796, 22.925], [9.97, 2.973, 17.971], [5.79, 10.043, 21.825], [3.387, 6.586, 19.486], [6.12, 6.607, 19.709], [0.75, 6.555, 19.735], [1.952, 1.302, 21.348], [4.676, 8.29, 21.542], [0.699, 3.168, 19.696], [7.165, 6.548, 23.304], [6.549, 8.231, 17.727], [0.546, 6.547, 21.833], [5.794, 6.543, 21.83], [3.211, 4.79, 22.938], [2.131, 5.561, 15.884], [1.549, 6.817, 17.536], [0.266, 6.256, 15.483], [-0.137, 4.056, 14.107], [3.8, 8.398, 17.683], [0.716, 4.532, 17.54], [7.394, 1.872, 14.427], [7.41, 0.908, 15.948], [5.736, 6.607, 15.99], [2.948, 2.41, 12.931], [7.074, 7.993, 15.979], [1.464, 9.403, 17.345], [8.53, 2.903, 19.364], [6.924, 4.97, 15.959], [1.396, 3.496, 13.372], [8.32, 9.288, 13.481], [5.712, 3.282, 13.037], [9.422, 5.886, 13.946], [4.591, 8.558, 13.742], [10.165, 10.191, 17.937], [4.876, 0.694, 14.25], [8.584, 6.332, 19.075], [8.589, 4.418, 17.24], [4.145, 2.531, 14.649], [0.847, 1.47, 17.738], [3.534, 0.408, 18.691]]}, "run_times": ["melt and quench of 2 cells with the learned potential PET-MAD, 64 runs (166 atoms): 2,154 to 4,766 s each on 4 vCPUs (AMD EPYC, Intel Xeon).", "r²SCAN relaxation, 128 runs (166 atoms): 99 to 749 s each on 16 vCPUs (AMD EPYC, Intel Xeon).", "HSE06 single point, 4 runs (166 atoms): 464 to 892 s each on 16 vCPUs (AMD EPYC, Intel Xeon)."]}